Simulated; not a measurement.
{"formula": "Nb3FeN", "space_group": "Cmcm", "property": "magnetic ground state among collinear orders", "method": {"name": "r²SCAN", "program": "dft", "known_error": "On metals of V to Ni other than oxides and halides in our tests, it told rightly whether a magnet has a net moment or is an antiferromagnet in 82 of 96, made strong magnets' net moments 14% too large on average, and gave moments to 13 of 22 that have no magnetic order. Its competing phases and elements may have used any of our builds. Put on one zero, their energies agreed within 0.13 meV per atom in nine of ten, but about one magnetic run in fifty ended in another state."}, "notes": ["The moments are spins alone, and a site's is that within a sphere whose radius is about 0.4 of its atom's shortest bond.", "A label such as Nb1 counts that element's sites, in the structure's order.", "Plain r²SCAN's moments in the antiferromagnetic metals that we tested were about right where the measured ones are large, but 1 to 2 μB too high where those are about 2 μB or less. Plain r²SCAN also gives moments, small or large, to many metals that have no magnetic order."], "caution": "Some of these results are doubtful; see the notes after them.", "structure": {"cell": {"a": 3.154, "b": 10.672, "c": 8.329}, "sites": [["Nb", "4c", 0, 0.0573, 0.25], ["Nb", "8f", 0, 0.3646, 0.0539], ["Fe", "4c", 0, 0.7437, 0.25], ["N", "4a", 0, 0, 0]], "relaxed_in": "r²SCAN", "starting_structure": "a calculated one from the Alexandria database"}, "values": {"magnetic_order": "antiferromagnetic", "kind_of_order_is_decided_in_this_method": true, "net_moment_μB_per_formula_unit": 0.0, "site_moments_μB": {"Nb1": [0.11, -0.11], "Fe": [2.05, -2.05]}, "list_of_orders": [{"order": "the ground state's order (spins opposed in none of the Fe–Fe pairs at 3.16 Å, none at 4.45 Å, all at 5.56 Å and all at 6.66 Å)", "energy_meV_per_magnetic_atom": -5.7}, {"order": "parallel spins", "energy_meV_per_magnetic_atom": 0}, {"order": "spins opposed in none of the Fe–Fe pairs at 3.16 Å, half at 4.45 Å, all at 5.56 Å and half at 6.66 Å", "energy_meV_per_magnetic_atom": 8.2}, {"order": "spins opposed in half of the Fe–Fe pairs at 3.16 Å, 1/4 at 4.45 Å, 3/4 at 5.56 Å and 3/4 at 6.66 Å", "energy_meV_per_magnetic_atom": 25}, {"order": "spins opposed in all of the Fe–Fe pairs at 3.16 Å, half at 4.45 Å, half at 5.56 Å and half at 6.66 Å", "energy_meV_per_magnetic_atom": 55}]}, "ground_state": {"method": "r²SCAN", "program": "dft", "energy_above_hull_meV_per_atom": 78}, "notes_on_the_results": {"notes": ["By their coarse meshes of k-points, the list's energies can be several meV off.", "Spins are parallel out to 4.46 Å, and opposed in all of the Fe–Fe pairs at 5.56 Å and in none at 6.31 Å. The spins form alternating (010) layers, 5.3 Å apart.", "This is the lowest state found from 18 collinear starts. The list's distances and energies, per Fe, are from rougher runs with fewer k-points, on the structure relaxed from parallel spins. With the two compared states relaxed and with the full k-points, this state lies 7.6 meV per Fe below parallel spins. The list leaves out further states, from +31 up."]}}